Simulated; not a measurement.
{"formula": "YGa2", "space_group": "Imma", "property": "relaxed structure and formation energy", "method": {"name": "r²SCAN", "program": "dft", "known_error": "On alloys and other crystals with few anions or none in our tests, it missed measured formation enthalpies by 0.05 eV per atom and volumes by 1.5% on average. Its competing phases and elements may have used any of our builds. Put on one zero, their energies agreed within 0.13 meV per atom in nine of ten, but about one magnetic run in fifty ended in another state."}, "notes": ["A learned potential took the relaxation's first steps, and DFT finished it. No distortion of lower symmetry was looked for, except any that an order of spins or orbitals brings, so the crystal may be unstable against one.", "The hull is built from a list of measured and predicted phases of these elements, in the same method. Most of those were relaxed by a learned potential and then loosely by DFT, which in a few left the potential's cell as it was.", "In our tests the cohesive energies of 22 transition metals missed by 0.4 eV per atom on average, and a compound carries its elements' errors in proportion.", "The states at the Fermi level are averaged over about 0.1 eV.", "The formation energy is relative to hcp Y (ferromagnetic in r²SCAN, unlike the real metal; the moments lower that metal by about 40 meV per Y atom) and α-Ga."], "values": {"formation_energy_eV_per_atom": -0.711, "energy_above_hull_meV_per_atom": 62, "cohesive_energy_eV_per_atom": 3.98, "band_gap_eV": 0.0, "states_at_fermi_level_per_eV_per_atom": 0.48, "unenhanced_sommerfeld_coefficient_mJ_per_K2_per_mol_of_atoms": 1.13, "density_g_per_cm3": 6.29, "volume_Å3_per_atom": 20.1, "magnetic_order": "none", "dimensions_of_bonding": 3, "is_polar": false, "nearest_neighbours_Å": {"Ga–Ga": 2.55, "Y–Ga": 3.1}, "neighbours": {"Y": "12 Ga (8 at 3.10, 2 at 3.11 and 2 at 3.54 Å) and 4 Y (2 at 3.64 and 2 at 3.75 Å)", "Ga": "4 Ga (2 at 2.55 and 2 at 2.75 Å) and 6 Y (4 at 3.10, 1 at 3.11 and 1 at 3.54 Å)"}, "lowest_mixture_of_other_formulas": [{"formula": "Y2Ga5", "space_group": "C2/m", "share_of_atoms": 0.583, "formation_energy_eV_per_atom": -0.669, "structure_is_by_analogy": true}, {"formula": "Y2Ga3", "space_group": "Cmcm", "share_of_atoms": 0.417, "formation_energy_eV_per_atom": -0.769, "structure_is_from": "Alexandria"}], "energy_above_that_mixture_meV_per_atom": 0}, "measured": ["Measured on YGa2 (C32, P6/mmm): band gap 0 eV (a metal, no gap).", "Measured on YGa2 (P6/mmm): formation enthalpy -204.3 kJ/mol (powder, high-temperature direct synthesis calorimetry).", "Measured on YGa2 (P6/mmm): formation enthalpy -204.3 kJ/mol, or -0.7058 eV/atom (powder, high-temperature direct synthesis calorimetry).", "Measured on YGa2 (P6/mmm): volume 21.10 Å³/atom (diffraction).", "Measured on YGa2 (P6/mmm): volume 21.05 Å³/atom (diffraction)."], "structure": {"cell": {"a": 4.211, "b": 6.999, "c": 8.185}, "sites": [["Y", "4e", 0, 0.25, 0.0606], ["Ga", "8h", 0, 0.0536, 0.6619]], "relaxed_in": "r²SCAN", "before_relaxation": {"source": "a calculated one from the Alexandria database", "space_group": "Imma", "cell": {"a": 4.256, "b": 7.007, "c": 8.242}, "sites": [["Y", "4e", 0, 0.25, 0.0605], ["Ga", "8h", 0, 0.0522, 0.6614]]}}, "notes_on_the_results": {"notes": ["The crystal lies 62 meV per atom above another structure of this formula, a measured one (COD 1523117) in space group P6/mmm. That structure has a formation energy of −0.773 eV per atom and 20.8 Å³ per atom, and is listed with 3 atoms in its primitive cell. On its own mesh of k-points, that structure's gap is zero in r²SCAN.", "The relaxed crystal is itself among the listed phases, one built by analogy with a form of TmGa₂.", "No lower state came from starting with parallel or opposed spins."]}, "run_times": {"relaxation_and_ground_state": ["The learned potential PET-MAD, first guess at the structure, which DFT may not use (6 atoms): 14 s on 4 vCPUs (Intel Xeon).", "r²SCAN single point, 10 runs: from 9 s (6 atoms, 360 k-points, light settings) to 23 s (12 atoms, 144 k-points, spin-polarised, light settings) on 4 vCPUs (Intel Xeon), summing to 2.8 min.", "r²SCAN single point, 2 runs (12 atoms, 180 k-points, spin-polarised, light settings): 4 to 17 s each on 16 vCPUs.", "r²SCAN relaxation (6 atoms, 360 k-points, 6 steps): 17 s on 4 vCPUs (Intel Xeon).", "r²SCAN relaxation (6 atoms, 720 k-points, 5 steps): 10 s on 16 vCPUs (Intel Xeon).", "r²SCAN single point with band energies (6 atoms, 360 k-points, bands at 300 k-points): 8 s on 16 vCPUs (Intel Xeon).", "Together these used 24 vCPU-minutes."]}}